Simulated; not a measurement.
{"formula": "Pb0.491Mg0.509S", "space_group": "Fm-3m", "property": "random alloy", "of": {"alloy": "Pb1-xMgxS", "x": 0.509}, "method": {"name": "r²SCAN+rVV10 on a special quasirandom cell of 110 atoms, at 0 K and without the entropy of mixing; the gap is HSE06's without spin–orbit coupling, self-consistent on one k-point, plus what a dense mesh adds in the end members, and with degenerate band edges averaged", "program": "The DFT code, and icet 4.0 for the arrangement", "known_error": "In our tests on 56 compounds of Tl, Pb or Bi, HSE06 without spin–orbit coupling missed the measured gap by 0.5 eV on average, and was usually too wide."}, "notes": ["That figure is of the gap at L, which is 0.80 eV in PbS and 6.24 in MgS.", "The distances are means over each shared site's 6 nearest atoms.", "The formation energy is relative to fcc Pb, hcp Mg and orthorhombic S₈."], "caution": "Some of these results are doubtful; see the notes after them.", "structure": {"cell": {"a": 5.61}, "sites": [[{"Pb": 0.491, "Mg": 0.509}, "4a", 0, 0, 0], ["S", "4b", 0.5, 0.5, 0.5]], "relaxed_in": "r²SCAN+rVV10", "starting_structure": "one between the relaxed PbS and MgS, both begun in the structure of PbS, which is a measured one from the Crystallography Open Database"}, "values": {"band_gap_eV": 2.04, "band_gap_with_spin_orbit_eV": 1.65, "gap_type": null, "bowing_at_this_x_eV": null, "end_members_gaps_in_this_structure_eV": {"PbS": 0.8, "MgS": 3.82}, "mixing_energy_meV_per_atom": 86.0, "interaction_parameter_eV_per_shared_site": 0.688, "formation_energy_eV_per_atom": -1.109, "density_g_per_cm3": 5.5, "volume_Å3_per_atom": 22.06, "volume_above_vegards_law_percent": 2.8, "mean_nearest_neighbour_distances_Å": {"Pb–S": 2.93, "Mg–S": 2.71}}, "ground_state": {"method": "r²SCAN+rVV10", "program": "dft", "energy_above_hull_meV_per_atom": 86}, "notes_on_the_results": {"notes": ["The valence top has only 8% of its weight at L, unlike an end member's, so the gap counts as neither direct nor indirect. It may be narrower in a larger cell.", "The gap with spin–orbit coupling is HSE06's, less the 0.39 eV that the coupling takes from r²SCAN+rVV10's gap in this cell.", "The bowing has no value, since a band edge is unlike the end members'. Taken as they stand, the gaps would give 6.13 eV.", "The structure is the supercell's average, in PbS's symmetry, and the atoms lie up to 0.58 Å from its sites. A learned potential took the relaxation's first steps, and DFT finished it."]}, "run_times": {"this_property": ["r²SCAN+rVV10 single point, 3 runs (2 atoms): from 3 s (6×6×6 k-mesh) to 8 s (440 k-points) on 4 vCPUs, summing to 16 s.", "r²SCAN+rVV10 relaxation, 2 runs (2 atoms): 5 s (7×7×7 k-mesh, 5 steps) and 5 s (9×9×9 k-mesh, 4 steps) on 4 vCPUs (Intel Xeon 6975P-C).", "r²SCAN+rVV10 single point with band energies, 3 runs (2 atoms): from 3 s (432 k-points, bands at 12 k-points) to 9 s (432 k-points, bands at 97 k-points) on 4 vCPUs, summing to 18 s.", "r²SCAN+rVV10+SOC single point with band energies, 3 runs (2 atoms): from 3 s (6×6×6 k-mesh, bands at 7 k-points) to 7 s (55 k-points, bands at 3 k-points) on 4 vCPUs, summing to 16 s.", "The learned potential PET-MAD, first guess at the structure, which DFT may not use (2 atoms): 11 s on 4 vCPUs (AMD EPYC).", "r²SCAN+rVV10 single point, 4 runs (2 atoms): from 5 s (10×10×10 k-mesh) to 10 s (440 k-points) on 4 vCPUs (Intel Xeon), summing to 27 s.", "r²SCAN+rVV10 relaxation, 3 runs (2 atoms): from 4 s (6×6×6 k-mesh, 2 steps) to 9 s (5×5×5 k-mesh, 5 steps) on 4 vCPUs (Intel Xeon), summing to 22 s.", "r²SCAN+rVV10 relaxation (110 atoms, 2×2×2 k-mesh, 6 steps): 3.5 min on 16 vCPUs (Intel Xeon).", "r²SCAN+rVV10 single point with band energies, 4 runs (2 atoms): from 6 s (6×6×6 k-mesh, bands at 18 k-points) to 7 s (6×6×6 k-mesh, bands at 68 k-points) on 4 vCPUs (Intel Xeon), summing to 25 s.", "r²SCAN+rVV10 single point with band energies (110 atoms, 1 k-point, bands at 4 k-points): 60 s on 16 vCPUs (Intel Xeon).", "The learned potential PET-MAD, relaxations of the shaken end members, with the choice of their supercell (110 atoms): 52 s on 4 vCPUs (AMD EPYC).", "HSE06 single point with band energies, 2 runs (2 atoms, bands at 3 k-points): 7 s (55 k-points) and 9 s (7×7×7 k-mesh) on 16 vCPUs (AMD EPYC).", "HSE06 single point with band energies, 2 runs (2 atoms, bands at 3 k-points): 8 s (55 k-points) and 11 s (5×5×5 k-mesh) on 16 vCPUs (Intel Xeon).", "icet and the learned potential PET-MAD, search for a special quasirandom structure, and its relaxation to start DFT from (110 atoms): 98 s on 4 vCPUs (AMD EPYC).", "r²SCAN+rVV10+SOC single point with band energies (2 atoms, 55 k-points, bands at 3 k-points): 9 s on 4 vCPUs (Intel Xeon).", "r²SCAN+rVV10+SOC single point with band energies (110 atoms, 1 k-point, bands at 1 k-point): 3.0 min on 16 vCPUs (Intel Xeon).", "HSE06 single point with unfolded bands (110 atoms, 1 k-point, bands at 1 k-point): 15 min on 32 vCPUs (Intel Xeon).", "Together these used 11 vCPU-hours.", "Of these, the runs added for a random alloy's supercell (methods run: r²SCAN+rVV10, a learned potential, HSE06, r²SCAN+rVV10+SOC) used 11 vCPU-hours.", "A calculation may also rest on runs that weren't added for it.", "Its runs, timed or not, include those on its pure end members."]}}